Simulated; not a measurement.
{"material": "amorphous SiO₂/largely crystalline HfO₂ with an oxide layer of 50% Be and 50% Sn", "family": "dipole layers between amorphous silica and largely crystalline hafnia", "design": {"dopant": "Sn", "codopant": "Be", "share": 50}, "added_cations_1e14_per_cm2": {"Be": 3.63, "Sn": 3.63}, "method": "Learned potentials made this structure. NEP89 quenched the two films, and PET-MAD relaxed them, and then, with every mass set to 25 u, melted the middle of the stack at 5000 K, held it at 3200 K for 4.5 ps, cooled it to 1400 K in 9 ps and then to 100 K, and relaxed it. r²SCAN at 500 eV (PAW, Γ point, dipole correction) then relaxed it for up to 12 steps, towards 0.12 eV/Å. Atoms tagged 0 stayed where the potentials put them, and those tagged 2 moved as one body. The undoped stacks' and crystalline oxides' values were calculated beforehand in the DFT code, with the same PAW files. A threshold shift is the vacuum step of a blank, which is the same stack with a layer of HfO₂, less this stack's.", "check_against_measurements": "This method missed its check: for six elements, differences between mean shifts were 0.32 V off, where 0.25 was allowed and predicting no change gives 0.44. That supports a large change's direction, and not its size. The other quantities are unchecked. No measured shift was compared for Be. No measured shift was compared for Sn.", "limits": "There is no silicon channel, gate metal or fixed charge, and the layer was put at the interface by hand. The potentials have no explicit long-range electrostatics. PET-MAD's energies favour large dipoles more than r²SCAN's do, so it probably exaggerates differences between layers. The slab's free faces can set its gap. The melt's height is fixed by an assumed volume for each oxide, which the added thickness mostly repeats.", "note": "This is one small glass. Its step scatters from glass to glass by 0.6 to 1.2 V, depending on the layer, so only the mean of many is a prediction. A state's shares are as the DFT code divides it among the atoms, and another division would give other shares.", "zero_of_the_shifts": "The blank only adds HfO₂ to HfO₂, which should shift nothing, yet its vacuum step lies 0.26 ± 0.05 V from that of the stack with no layer, for an unknown cause. So the zero of these shifts is unsure by about that much, and those from the blank were mostly more negative than the measured ones.", "threshold_shift_of_all_cells_V": {"mean": -0.002, "standard_error": 0.074, "cells": 120, "mean_from_the_stack_with_no_layer": 0.257}, "r2SCAN": {"vacuum_step_hafnia_less_silica_eV": -2.26, "slab_gap_eV": 2.932, "highest_filled_state_shares": {"Si": 0.02, "O": 0.96, "Hf": 0.01, "Be": 0.0, "Sn": 0.0}, "lowest_empty_state_shares": {"Si": 0.0, "O": 0.52, "Hf": 0.15, "Be": 0.01, "Sn": 0.32}, "threshold_shift_V": 0.716, "largest_force_left_eV_per_angstrom": 0.415, "dopants": {"Be": {"effective_coordination_number": 3.12, "oxygen_bond_angstrom": 1.569, "share_of_its_oxygens_on_Si": 0.15, "share_of_its_oxygens_on_Hf": 0.77}, "Sn": {"effective_coordination_number": 4.73, "oxygen_bond_angstrom": 2.022, "share_of_its_oxygens_on_Si": 0.21, "share_of_its_oxygens_on_Hf": 0.74}}, "Si_O_Si_bridges": 42, "oxygens_on_one_Si": 12, "O_O_bonds": 0}, "structure_from_the_learned_potentials": {"cell_angstrom": [10.5, 10.5, 28.0], "elements": "Si O Si Si Si O O O O Si O O Si O O O O O Si O O Si O O Si Si O Si O Si O O O O Si O O Si O Si O O O Si Si O Si Si Si O Si O O O Si O O O O O O O O Si O O O O O Si O O Hf O Hf O O O O O O Hf O O O Hf Hf O Hf O O Hf Hf Hf O O Hf O Hf O O Hf Hf Hf O Hf O O O Hf O O Hf Hf Hf O O O O O O Hf O O Hf O O O O O O O O O O Hf O O Hf Hf O O O O Be O Be O O Be O Sn O O Sn O Be O O Sn O Sn O O", "tags": "00001001110001000001110011011001110110111000011011000011100110111100100022121212221221212222211121112112212222112212212112211122222111111211111111111111111111111111", "positions_angstrom": [[8.664, 9.329, 6.057], [10.185, 8.838, 5.996], [7.684, 6.596, 5.91], [7.259, 2.282, 8.336], [9.239, 10.06, 13.402], [2.057, 10.131, 5.978], [5.978, 1.662, 7.542], [2.252, 6.288, 11.545], [5.905, 7.442, 11.416], [2.79, 2.379, 8.909], [9.453, 3.037, 5.063], [3.985, 9.291, 7.453], [4.941, 5.082, 6.083], [8.105, 9.294, 14.286], [10.035, 4.465, 7.312], [1.264, 8.725, 8.041], [8.048, 9.364, 7.577], [1.68, 3.224, 8.109], [7.469, 8.053, 8.376], [5.875, 9.865, 12.19], [3.497, 7.534, 9.544], [4.532, 9.396, 13.001], [6.226, 5.941, 5.567], [8.746, 0.332, 5.446], [5.264, 4.347, 8.998], [6.484, 5.941, 11.154], [8.416, 2.32, 7.22], [9.193, 0.855, 10.497], [4.156, 3.196, 9.117], [5.539, 1.998, 5.996], [4.389, 0.881, 5.726], [1.553, 5.812, 13.978], [1.346, 8.564, 10.629], [7.921, 1.422, 9.608], [3.386, 0.126, 6.767], [2.206, 2.074, 10.356], [0.396, 4.997, 9.723], [2.026, 5.938, 5.93], [7.504, 8.77, 9.938], [6.174, 8.958, 10.857], [6.754, 3.706, 8.86], [6.88, 1.986, 5.073], [7.811, 8.13, 5.308], [4.512, 8.522, 8.754], [0.859, 4.606, 8.226], [10.108, 2.137, 10.927], [1.122, 2.35, 11.522], [1.22, 8.806, 6.42], [2.177, 5.061, 12.667], [5.282, 5.201, 10.355], [9.922, 4.499, 5.683], [8.8, 5.603, 5.288], [1.813, 5.718, 7.531], [5.887, 7.891, 8.235], [2.695, 7.73, 10.954], [1.193, 3.87, 12.12], [8.758, 0.115, 11.926], [4.932, 5.23, 7.686], [3.539, 5.602, 5.464], [10.145, 10.341, 9.618], [1.493, 1.208, 12.58], [0.9, 5.006, 5.167], [5.002, 9.564, 9.894], [0.366, 8.901, 9.389], [9.764, 7.714, 9.396], [6.126, 0.637, 16.137], [4.967, 3.49, 5.772], [1.839, 7.519, 5.677], [3.407, 8.665, 12.079], [8.409, 1.913, 5.649], [7.998, 6.759, 7.524], [3.024, 1.074, 8.01], [6.251, 5.256, 21.411], [7.362, 3.506, 21.121], [2.156, 1.636, 17.495], [10.084, 0.004, 20.923], [8.91, 8.475, 18.26], [7.693, 1.757, 22.935], [3.902, 7.371, 16.953], [4.884, 1.753, 22.887], [10.083, 3.499, 20.919], [3.586, 0.003, 22.51], [3.593, 4.411, 12.934], [2.114, 0.002, 21.118], [7.364, 0.008, 21.121], [1.454, 0.104, 14.166], [0.999, 1.753, 21.4], [3.307, 8.569, 19.07], [1.001, 8.753, 21.403], [2.442, 8.754, 22.933], [2.442, 1.756, 22.926], [8.838, 3.503, 22.508], [1.001, 5.252, 21.401], [7.462, 3.522, 18.478], [10.021, 0.612, 14.364], [3.564, 10.349, 17.102], [6.252, 8.757, 21.409], [5.295, 5.237, 14.828], [9.867, 10.469, 18.667], [8.541, 0.088, 17.044], [4.835, 0.006, 20.927], [2.096, 8.621, 17.35], [0.347, 7.339, 14.282], [8.838, 0.006, 22.51], [7.695, 5.254, 22.937], [4.463, 1.292, 15.412], [10.136, 1.754, 22.879], [4.885, 5.255, 22.886], [2.113, 7.003, 21.119], [6.248, 1.756, 21.41], [3.801, 0.09, 13.836], [3.915, 2.618, 16.897], [3.587, 7.002, 22.511], [3.584, 3.503, 22.51], [10.108, 6.938, 18.738], [10.081, 7.002, 20.919], [4.885, 8.753, 22.883], [0.672, 8.706, 19.235], [2.442, 5.253, 22.932], [5.868, 8.782, 19.209], [6.118, 2.151, 19.216], [8.841, 7.004, 22.511], [7.695, 8.76, 22.937], [5.954, 4.132, 17.233], [10.419, 3.474, 18.864], [0.865, 5.26, 19.382], [4.834, 7.004, 20.926], [10.136, 5.252, 22.876], [4.834, 3.504, 20.928], [2.114, 3.505, 21.114], [10.137, 8.749, 22.879], [6.736, 7.526, 16.521], [9.677, 7.396, 15.844], [3.503, 1.603, 19.118], [0.821, 1.613, 19.233], [4.721, 6.96, 18.839], [8.974, 4.938, 18.495], [7.363, 7.007, 21.126], [4.52, 3.468, 18.661], [5.181, 7.073, 15.483], [1.692, 8.677, 15.244], [6.025, 5.24, 19.346], [3.452, 5.265, 18.641], [8.909, 2.079, 18.824], [1.935, 5.29, 18.138], [1.271, 6.741, 17.545], [7.507, 1.134, 16.544], [6.94, 5.236, 12.511], [8.308, 4.891, 14.677], [4.688, 4.163, 13.857], [0.891, 10.392, 17.36], [8.26, 8.743, 16.248], [2.225, 1.38, 15.465], [7.776, 5.997, 10.163], [6.808, 3.906, 15.376], [7.85, 2.658, 16.582], [8.252, 5.443, 13.27], [0.034, 9.005, 13.169], [1.454, 3.611, 17.577], [9.654, 6.197, 10.641], [4.986, 8.336, 14.112], [4.467, 10.271, 18.919], [9.53, 6.281, 12.638], [5.385, 2.808, 14.376]]}, "structure_after_r2SCAN": {"cell_angstrom": [10.5, 10.5, 28.0], "elements": "Si O Si Si Si O O O O Si O O Si O O O O O Si O O Si O O Si Si O Si O Si O O O O Si O O Si O Si O O O Si Si O Si Si Si O Si O O O Si O O O O O O O O Si O O O O O Si O O Hf O Hf O O O O O O Hf O O O Hf Hf O Hf O O Hf Hf Hf O O Hf O Hf O O Hf Hf Hf O Hf O O O Hf O O Hf Hf Hf O O O O O O Hf O O Hf O O O O O O O O O O Hf O O Hf Hf O O O O Be O Be O O Be O Sn O O Sn O Be O O Sn O Sn O O", "tags": "00001001110001000001110011011001110110111000011011000011100110111100100022121212221221212222211121112112212222112212212112211122222111111211111111111111111111111111", "positions_angstrom": [[8.664, 9.329, 6.057], [10.185, 8.838, 5.996], [7.684, 6.596, 5.91], [7.259, 2.282, 8.336], [9.232, 10.044, 13.37], [2.057, 10.131, 5.978], [5.978, 1.662, 7.542], [1.951, 6.404, 11.439], [6.075, 7.397, 11.464], [2.786, 2.388, 8.911], [9.453, 3.037, 5.063], [3.985, 9.291, 7.453], [4.941, 5.082, 6.083], [8.156, 9.23, 14.322], [10.035, 4.465, 7.312], [1.264, 8.725, 8.041], [8.048, 9.364, 7.577], [1.68, 3.224, 8.109], [7.469, 8.053, 8.376], [5.951, 9.863, 12.132], [3.515, 7.502, 9.541], [4.594, 9.402, 12.925], [6.226, 5.941, 5.567], [8.746, 0.332, 5.446], [5.274, 4.343, 8.991], [6.625, 5.9, 11.101], [8.416, 2.32, 7.22], [9.152, 0.846, 10.47], [4.16, 3.198, 9.137], [5.539, 1.998, 5.996], [4.389, 0.881, 5.726], [1.572, 5.88, 13.919], [1.558, 8.89, 10.611], [7.864, 1.387, 9.602], [3.386, 0.126, 6.767], [2.17, 2.141, 10.368], [0.398, 4.899, 9.73], [2.026, 5.938, 5.93], [7.563, 8.734, 9.917], [6.243, 8.908, 10.842], [6.767, 3.711, 8.85], [6.88, 1.986, 5.073], [7.811, 8.13, 5.308], [4.512, 8.522, 8.754], [0.859, 4.606, 8.226], [10.028, 2.157, 10.878], [1.026, 2.405, 11.479], [1.22, 8.806, 6.42], [2.033, 5.124, 12.54], [5.373, 5.203, 10.351], [9.922, 4.499, 5.683], [8.8, 5.603, 5.288], [1.813, 5.718, 7.531], [5.887, 7.891, 8.235], [2.693, 7.785, 10.923], [0.986, 3.93, 12.121], [8.734, 0.085, 11.899], [4.932, 5.23, 7.686], [3.539, 5.602, 5.464], [10.127, 10.374, 9.582], [1.363, 1.267, 12.551], [0.9, 5.006, 5.167], [5.029, 9.513, 9.92], [0.454, 8.987, 9.424], [9.954, 7.733, 9.556], [6.272, 0.788, 15.9], [4.967, 3.49, 5.772], [1.839, 7.519, 5.677], [3.565, 8.428, 12.131], [8.409, 1.913, 5.649], [7.998, 6.759, 7.524], [3.024, 1.074, 8.01], [6.701, 5.634, 20.905], [7.813, 3.884, 20.614], [2.51, 1.983, 17.079], [10.534, 0.382, 20.417], [9.228, 8.91, 18.201], [8.144, 2.135, 22.428], [4.241, 7.56, 16.506], [5.335, 2.132, 22.38], [10.533, 3.877, 20.413], [4.037, 0.382, 22.003], [3.456, 4.435, 12.556], [2.565, 0.381, 20.611], [7.815, 0.386, 20.615], [1.411, 0.323, 14.225], [1.45, 2.131, 20.894], [3.852, 8.921, 18.59], [1.451, 9.132, 20.896], [2.893, 9.133, 22.426], [2.892, 2.134, 22.42], [9.289, 3.882, 22.001], [1.451, 5.63, 20.895], [7.822, 3.956, 17.856], [9.93, 0.672, 14.315], [3.788, 10.67, 16.675], [6.702, 9.136, 20.903], [5.147, 5.341, 14.35], [10.22, 10.86, 18.206], [8.66, 0.389, 16.83], [5.285, 0.384, 20.42], [2.508, 8.898, 17.014], [0.488, 7.468, 14.346], [9.288, 0.384, 22.003], [8.146, 5.633, 22.431], [4.641, 1.432, 14.995], [10.587, 2.133, 22.373], [5.336, 5.633, 22.379], [2.564, 7.382, 20.613], [6.699, 2.135, 20.904], [3.818, 0.154, 13.59], [4.309, 2.869, 16.439], [4.038, 7.381, 22.005], [4.035, 3.882, 22.004], [10.473, 7.244, 18.113], [10.532, 7.381, 20.413], [5.335, 9.131, 22.376], [1.166, 9.056, 18.64], [2.892, 5.632, 22.425], [6.372, 9.238, 18.72], [6.557, 2.581, 18.682], [9.291, 7.382, 22.004], [8.145, 9.138, 22.43], [6.19, 4.591, 16.729], [10.827, 3.876, 18.378], [1.261, 5.674, 18.885], [5.284, 7.382, 20.42], [10.587, 5.63, 22.37], [5.284, 3.882, 20.421], [2.564, 3.884, 20.608], [10.587, 9.127, 22.372], [6.863, 7.604, 16.672], [9.88, 7.646, 16.071], [3.911, 1.934, 18.679], [1.195, 1.972, 18.753], [5.322, 7.332, 18.294], [9.398, 5.321, 17.95], [7.813, 7.385, 20.62], [4.868, 3.823, 18.198], [5.582, 7.065, 15.192], [1.874, 8.858, 14.969], [6.541, 5.578, 18.846], [3.905, 5.632, 18.246], [9.324, 2.538, 18.177], [2.401, 5.655, 17.695], [1.706, 6.998, 16.993], [7.654, 1.387, 16.183], [7.14, 5.163, 12.439], [8.069, 5.594, 14.738], [4.593, 4.226, 13.434], [1.131, 10.785, 16.748], [8.31, 8.968, 16.334], [2.475, 1.8, 15.063], [7.92, 5.978, 10.135], [6.772, 4.108, 14.848], [7.937, 2.911, 15.992], [8.329, 5.759, 13.24], [0.025, 9.025, 13.163], [1.947, 3.982, 17.186], [9.79, 6.175, 10.682], [5.202, 8.557, 14.144], [4.944, 10.658, 18.386], [9.614, 6.423, 12.657], [5.478, 2.917, 13.841]]}, "run_times": ["melt and quench of 2 cells with the learned potential PET-MAD, 64 runs (164 atoms): 2,167 to 7,486 s each on 4 vCPUs (AMD EPYC, Intel Xeon).", "r²SCAN relaxation, 128 runs (164 atoms): 135 to 988 s each on 16 vCPUs (AMD EPYC, Intel Xeon).", "HSE06 single point, 4 runs (164 atoms): 730 to 1,393 s each on 16 vCPUs (AMD EPYC, Intel Xeon)."]}